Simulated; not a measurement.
{"formula": "YPdSn", "space_group": "Pnma", "property": "Mössbauer parameters", "of": {"nucleus": "119Sn"}, "method": {"name": "r²SCAN", "program": "dft", "known_error": "In our tests its isomer shifts missed 27 measured ones by 0.12 mm/s on average, and its splittings were typically a quarter off, and too large for tin(II)."}, "notes": ["The parameters are for atoms at rest. Velocities are for the γ ray of 23.87 keV. The splitting has the sign of eQVzz, for the excited level's tabulated quadrupole moment Q of −132 mb (Stone, IAEA, INDC(NDS)-0833, 2021).", "The isomer shift is against CaSnO₃ or SnO₂, from the density at the nucleus by a straight line that is fitted to the measured shifts of 27 sites. How well it ranks similar crystals hasn't been tested.", "Spin–orbit coupling is left out, which can move the gradients at and beside Sn. In our tests it moved some heavy elements' by next to nothing, and Bi's in Bi₂Se₃ by over half."], "values": {"sites": {"Sn": {"isomer_shift_mm_per_s": 1.66, "quadrupole_splitting_mm_per_s": -0.96, "Vzz_1e21_V_per_m2": 11.6, "asymmetry": 0.03, "Vzz_axis": "at 83° to its shortest bond (to Pd)"}}}, "structure": {"cell": {"a": 7.228, "b": 4.617, "c": 7.933}, "sites": [["Y", "4c", 0.0087, 0.25, 0.2071], ["Pd", "4c", 0.2985, 0.25, 0.9167], ["Sn", "4c", 0.1959, 0.25, 0.5883]], "relaxed_in": "r²SCAN", "starting_structure": "a calculated one from the Materials Project"}, "ground_state": {"method": "r²SCAN", "program": "dft", "energy_above_hull_meV_per_atom": 0, "magnetic_order": "none"}, "notes_on_the_results": {"notes": ["By Löwdin's projections, Sn's valence shell holds 1.34 s and 3.18 p electrons, of which the p orbital along the axis of Vzz holds 0.99 electrons, and the two across it 1.09 each on average. These counts move charge from anions to cations, so they compare only between sites with like neighbours, and to about 0.03 electron. In our tests an imbalance of under 0.2 electron followed the gradient poorly. In a few test crystals an s electron was worth about +3.6 mm/s of shift, and a p electron −0.4."]}, "run_times": {"this_property": ["r²SCAN single point with electric field gradients (12 atoms, 672 k-points): 11 s on 16 vCPUs (AMD EPYC).", "r²SCAN single point with electric field gradients (12 atoms, 320 k-points): 24 s on 4 vCPUs (AMD EPYC).", "r²SCAN single point (12 atoms, 320 k-points): 42 s on 4 vCPUs (AMD EPYC).", "Together these used 7.3 vCPU-minutes."]}}